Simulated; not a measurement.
{"material": "amorphous SiO₂/largely crystalline HfO₂ with an oxide layer of 75% V and 25% Mg", "family": "dipole layers between amorphous silica and largely crystalline hafnia", "design": {"dopant": "Mg", "codopant": "V", "share": 75}, "added_cations_1e14_per_cm2": {"Mg": 1.81, "V": 5.44}, "method": "Learned potentials made this structure. NEP89 quenched the two films, and PET-MAD relaxed them, and then, with every mass set to 25 u, melted the middle of the stack at 5000 K, held it at 3200 K for 4.5 ps, cooled it to 1400 K in 9 ps and then to 100 K, and relaxed it. r²SCAN at 500 eV (PAW, Γ point, dipole correction) then relaxed it for up to 12 steps, towards 0.12 eV/Å. Atoms tagged 0 stayed where the potentials put them, and those tagged 2 moved as one body. The undoped stacks' and crystalline oxides' values were calculated beforehand in the DFT code, with the same PAW files. A threshold shift is the vacuum step of a blank, which is the same stack with a layer of HfO₂, less this stack's.", "check_against_measurements": "This method missed its check: for six elements, differences between mean shifts were 0.32 V off, where 0.25 was allowed and predicting no change gives 0.44. That supports a large change's direction, and not its size. The other quantities are unchecked. No measured shift was compared for V.", "limits": "There is no silicon channel, gate metal or fixed charge, and the layer was put at the interface by hand. The potentials have no explicit long-range electrostatics. PET-MAD's energies favour large dipoles more than r²SCAN's do, so it probably exaggerates differences between layers. The slab's free faces can set its gap. The melt's height is fixed by an assumed volume for each oxide, which the added thickness mostly repeats.", "note": "This is one small glass. Its step scatters from glass to glass by 0.6 to 1.2 V, depending on the layer, so only the mean of many is a prediction. A state's shares are as the DFT code divides it among the atoms, and another division would give other shares.", "zero_of_the_shifts": "The blank only adds HfO₂ to HfO₂, which should shift nothing, yet its vacuum step lies 0.26 ± 0.05 V from that of the stack with no layer, for an unknown cause. So the zero of these shifts is unsure by about that much, and those from the blank were mostly more negative than the measured ones. This layer's mean shift is negative from the blank and positive from the stack with no layer, so the calculation doesn't show which way it moves a threshold.", "threshold_shift_of_all_cells_V": {"mean": -0.154, "standard_error": 0.07, "cells": 122, "mean_from_the_stack_with_no_layer": 0.121}, "r2SCAN": {"vacuum_step_hafnia_less_silica_eV": -0.336, "slab_gap_eV": 1.733, "highest_filled_state_shares": {"O": 0.95, "Si": 0.0, "Hf": 0.05, "V": 0.0, "Mg": 0.0}, "lowest_empty_state_shares": {"O": 0.24, "Si": 0.0, "Hf": 0.03, "V": 0.73, "Mg": 0.0}, "threshold_shift_V": -0.68, "largest_force_left_eV_per_angstrom": 0.075, "dopants": {"Mg": {"effective_coordination_number": 4.87, "oxygen_bond_angstrom": 2.027, "share_of_its_oxygens_on_Si": 0.44, "share_of_its_oxygens_on_Hf": 0.44}, "V": {"effective_coordination_number": 3.89, "oxygen_bond_angstrom": 1.717, "share_of_its_oxygens_on_Si": 0.12, "share_of_its_oxygens_on_Hf": 0.75}}, "Si_O_Si_bridges": 43, "oxygens_on_one_Si": 10, "O_O_bonds": 0}, "structure_from_the_learned_potentials": {"cell_angstrom": [10.5, 10.5, 30.0], "elements": "O Si O O O Si Si Si Si O O Si O O O O Si O O O O O O Si O Si O O O O O Si O O O O Si O O Si O O Si O Si Si O O O Si Si Si Si O Si Si O Si O O O Si Si O O O O O O O O O O Hf O O O Hf Hf Hf O O O Hf O O O O Hf Hf Hf Hf O Hf Hf O O O O O Hf Hf O O O Hf Hf Hf O O O O O O O Hf O O O O O O O Hf O O Hf Hf Hf O O Hf O O O O Hf O O O O O O Hf V V V O O O O O Mg O O O O V Mg O V O O O O O O O V", "tags": "1001110111111100000110001101011101111010101110000101000111010000011100012222111221212111111121221122212122212222111211122112121221112211221122121111111111111111111111111", "positions_angstrom": [[5.65, 1.926, 11.154], [4.524, 10.298, 6.057], [1.972, 4.996, 6.603], [3.82, 10.482, 10.285], [9.407, 9.514, 12.198], [3.597, 1.263, 14.225], [3.104, 3.962, 7.173], [9.854, 6.436, 12.349], [8.247, 10.228, 11.35], [0.864, 8.7, 10.499], [9.416, 4.271, 15.028], [0.44, 9.042, 12.047], [3.753, 1.071, 12.631], [7.41, 3.801, 10.969], [4.598, 0.019, 7.695], [3.506, 0.895, 5.394], [0.924, 6.164, 7.068], [7.426, 4.479, 6.45], [9.435, 8.549, 8.767], [10.314, 4.894, 12.292], [8.934, 1.884, 17.113], [1.912, 10.171, 6.999], [0.801, 6.593, 8.637], [9.848, 1.529, 6.401], [0.469, 6.348, 15.01], [9.415, 5.898, 15.052], [3.828, 8.836, 5.833], [7.812, 1.103, 12.073], [4.62, 3.964, 6.506], [0.777, 2.34, 12.223], [4.435, 4.759, 10.926], [10.464, 7.618, 9.623], [3.237, 8.404, 8.352], [9.852, 1.421, 14.21], [8.79, 6.462, 13.575], [1.806, 4.379, 10.842], [4.155, 1.345, 11.106], [7.57, 10.186, 7.65], [0.693, 1.56, 19.445], [2.565, 8.672, 6.877], [7.156, 0.89, 15.562], [9.697, 3.078, 6.808], [6.976, 2.506, 11.902], [7.264, 8.985, 11.051], [6.324, 7.812, 10.438], [2.15, 1.126, 6.277], [9.974, 0.565, 7.714], [9.91, 5.659, 6.684], [6.497, 2.114, 7.037], [3.208, 4.026, 10.14], [7.138, 0.727, 6.467], [0.718, 1.212, 13.415], [8.919, 4.444, 7.156], [8.658, 4.427, 8.774], [4.135, 9.626, 8.98], [7.285, 4.755, 9.636], [5.404, 8.614, 9.391], [1.097, 3.928, 12.228], [6.092, 4.233, 8.652], [0.532, 7.566, 12.786], [2.488, 2.455, 7.173], [8.942, 10.105, 8.532], [6.124, 3.7, 7.109], [1.508, 7.546, 6.394], [8.492, 1.073, 5.622], [6.989, 6.374, 9.918], [8.792, 0.308, 9.951], [9.589, 6.833, 10.783], [3.309, 4.565, 8.638], [6.03, 0.002, 5.521], [0.724, 1.404, 5.544], [3.312, 2.431, 10.273], [3.605, 2.706, 22.788], [5.355, 3.822, 23.07], [0.108, 5.232, 22.588], [5.348, 5.193, 24.538], [4.853, 6.727, 20.4], [7.137, 10.345, 20.427], [5.564, 2.795, 19.311], [7.108, 1.239, 24.179], [7.106, 10.483, 22.597], [3.355, 7.752, 14.862], [1.854, 10.443, 24.551], [8.402, 2.57, 15.064], [7.103, 7.956, 22.78], [7.185, 8.726, 19.172], [1.865, 9.633, 20.815], [8.758, 1.128, 20.134], [1.899, 8.266, 18.948], [5.336, 7.96, 19.01], [0.161, 5.291, 20.447], [3.802, 0.167, 20.53], [3.594, 5.233, 22.588], [9.113, 2.851, 19.176], [8.859, 3.821, 23.072], [8.852, 5.196, 24.539], [5.364, 9.291, 20.916], [5.018, 3.95, 20.796], [8.861, 10.444, 24.549], [5.356, 10.444, 24.552], [5.353, 9.074, 23.079], [3.502, 5.347, 20.553], [3.602, 10.482, 22.595], [3.368, 1.906, 19.363], [0.108, 2.706, 22.79], [3.599, 6.484, 24.173], [1.856, 3.824, 23.076], [10.427, 10.356, 20.433], [0.107, 10.484, 22.591], [0.102, 7.958, 22.783], [5.359, 2.386, 24.599], [1.848, 7.636, 24.603], [9.196, 3.905, 20.892], [1.849, 2.547, 17.164], [5.558, 1.253, 20.646], [3.607, 1.237, 24.179], [8.7, 6.55, 16.334], [6.724, 6.47, 18.132], [2.834, 6.68, 12.192], [1.858, 2.386, 24.606], [5.353, 7.634, 24.601], [9.468, 6.508, 19.43], [7.323, 3.566, 18.856], [7.1, 6.487, 24.168], [2.729, 4.475, 18.741], [7.098, 5.232, 22.584], [2.208, 6.294, 14.184], [8.854, 9.074, 23.075], [0.108, 1.235, 24.179], [1.84, 6.694, 20.308], [0.086, 9.06, 18.917], [8.535, 7.554, 18.086], [7.11, 2.707, 22.785], [8.849, 7.636, 24.6], [8.491, 9.504, 17.095], [1.832, 4.049, 21.003], [1.851, 9.074, 23.076], [3.601, 7.957, 22.789], [7.026, 3.762, 16.064], [0.27, 3.977, 18.807], [1.852, 5.194, 24.55], [8.857, 2.387, 24.606], [8.842, 9.29, 21.036], [0.101, 6.488, 24.173], [3.72, 9.006, 16.0], [6.271, 4.996, 17.106], [2.568, 5.715, 17.512], [4.049, 10.463, 15.035], [5.483, 7.346, 11.756], [1.956, 1.51, 14.461], [3.656, 6.855, 18.094], [4.168, 2.639, 14.804], [5.574, 3.976, 14.605], [6.662, 0.812, 18.413], [3.696, 9.293, 19.105], [4.985, 4.08, 17.81], [5.497, 5.726, 15.903], [4.372, 6.059, 12.094], [2.34, 3.308, 15.332], [4.576, 5.382, 13.579], [1.815, 2.727, 18.785], [1.181, 6.611, 17.686], [5.078, 8.675, 16.913], [2.757, 5.16, 15.883], [1.973, 4.278, 13.55], [6.963, 3.034, 13.447], [1.199, 10.256, 12.789], [2.357, 9.094, 16.968], [7.772, 0.522, 17.072]]}, "structure_after_r2SCAN": {"cell_angstrom": [10.5, 10.5, 30.0], "elements": "O Si O O O Si Si Si Si O O Si O O O O Si O O O O O O Si O Si O O O O O Si O O O O Si O O Si O O Si O Si Si O O O Si Si Si Si O Si Si O Si O O O Si Si O O O O O O O O O O Hf O O O Hf Hf Hf O O O Hf O O O O Hf Hf Hf Hf O Hf Hf O O O O O Hf Hf O O O Hf Hf Hf O O O O O O O Hf O O O O O O O Hf O O Hf Hf Hf O O Hf O O O O Hf O O O O O O Hf V V V O O O O O Mg O O O O V Mg O V O O O O O O O V", "tags": "1001110111111100000110001101011101111010101110000101000111010000011100012222111221212111111121221122212122212222111211122112121221112211221122121111111111111111111111111", "positions_angstrom": [[5.637, 1.946, 11.166], [4.524, 10.298, 6.057], [1.972, 4.996, 6.603], [3.827, 10.498, 10.276], [9.385, 9.509, 12.186], [3.568, 1.284, 14.221], [3.104, 3.962, 7.173], [9.841, 6.452, 12.356], [8.239, 10.244, 11.34], [0.862, 8.71, 10.498], [9.409, 4.31, 15.053], [0.424, 9.057, 12.045], [3.726, 1.087, 12.627], [7.404, 3.81, 10.965], [4.598, 0.019, 7.695], [3.506, 0.895, 5.394], [0.924, 6.164, 7.068], [7.426, 4.479, 6.45], [9.435, 8.549, 8.767], [10.287, 4.908, 12.28], [8.865, 1.899, 17.105], [1.912, 10.171, 6.999], [0.801, 6.593, 8.637], [9.848, 1.529, 6.401], [0.459, 6.389, 15.014], [9.406, 5.938, 15.068], [3.828, 8.836, 5.833], [7.802, 1.119, 12.057], [4.62, 3.964, 6.506], [0.753, 2.36, 12.204], [4.423, 4.789, 10.929], [10.465, 7.622, 9.629], [3.237, 8.404, 8.352], [9.823, 1.458, 14.197], [8.783, 6.482, 13.584], [1.794, 4.405, 10.837], [4.144, 1.36, 11.108], [7.57, 10.186, 7.65], [0.592, 1.556, 19.429], [2.565, 8.672, 6.877], [7.114, 0.938, 15.511], [9.697, 3.078, 6.808], [6.966, 2.524, 11.908], [7.262, 9.006, 11.008], [6.33, 7.813, 10.432], [2.15, 1.126, 6.277], [9.974, 0.565, 7.714], [9.91, 5.659, 6.684], [6.497, 2.114, 7.037], [3.199, 4.046, 10.148], [7.138, 0.727, 6.467], [0.688, 1.242, 13.404], [8.919, 4.444, 7.156], [8.658, 4.427, 8.774], [4.135, 9.626, 8.98], [7.286, 4.76, 9.634], [5.394, 8.607, 9.394], [1.075, 3.946, 12.219], [6.092, 4.233, 8.652], [0.525, 7.579, 12.78], [2.488, 2.455, 7.173], [8.942, 10.105, 8.532], [6.124, 3.7, 7.109], [1.508, 7.546, 6.394], [8.492, 1.073, 5.622], [7.0, 6.382, 9.895], [8.806, 0.319, 9.946], [9.584, 6.849, 10.785], [3.309, 4.565, 8.638], [6.03, 0.002, 5.521], [0.724, 1.404, 5.544], [3.304, 2.45, 10.279], [3.51, 2.686, 22.777], [5.26, 3.802, 23.058], [0.013, 5.212, 22.576], [5.253, 5.173, 24.527], [4.797, 6.694, 20.389], [7.049, 10.348, 20.424], [5.461, 2.789, 19.281], [7.012, 1.219, 24.167], [7.01, 10.463, 22.586], [3.332, 7.763, 14.86], [1.759, 10.423, 24.539], [8.385, 2.61, 15.087], [7.007, 7.936, 22.768], [7.107, 8.75, 19.155], [1.767, 9.617, 20.793], [8.66, 1.117, 20.102], [1.806, 8.265, 18.942], [5.261, 7.961, 19.028], [0.076, 5.292, 20.447], [3.708, 0.163, 20.523], [3.498, 5.213, 22.576], [9.022, 2.859, 19.182], [8.763, 3.801, 23.061], [8.756, 5.176, 24.528], [5.273, 9.283, 20.897], [4.919, 3.921, 20.775], [8.765, 10.424, 24.538], [5.26, 10.424, 24.541], [5.257, 9.054, 23.068], [3.427, 5.335, 20.552], [3.507, 10.462, 22.584], [3.264, 1.903, 19.358], [0.012, 2.686, 22.778], [3.503, 6.464, 24.162], [1.76, 3.804, 23.064], [10.331, 10.35, 20.421], [0.012, 10.464, 22.58], [0.006, 7.938, 22.771], [5.264, 2.366, 24.587], [1.752, 7.616, 24.591], [9.102, 3.901, 20.879], [1.773, 2.574, 17.169], [5.467, 1.244, 20.616], [3.511, 1.217, 24.167], [8.684, 6.592, 16.344], [6.686, 6.488, 18.137], [2.85, 6.717, 12.197], [1.763, 2.366, 24.595], [5.258, 7.614, 24.589], [9.404, 6.532, 19.436], [7.227, 3.558, 18.853], [7.005, 6.467, 24.157], [2.674, 4.476, 18.729], [7.003, 5.212, 22.572], [2.193, 6.308, 14.185], [8.758, 9.054, 23.064], [0.012, 1.215, 24.168], [1.769, 6.682, 20.283], [-0.017, 9.05, 18.894], [8.492, 7.603, 18.098], [7.014, 2.687, 22.774], [8.753, 7.616, 24.588], [8.415, 9.534, 17.066], [1.741, 4.023, 20.973], [1.756, 9.054, 23.065], [3.505, 7.937, 22.777], [7.002, 3.797, 16.068], [0.186, 3.991, 18.799], [1.757, 5.174, 24.538], [8.761, 2.367, 24.594], [8.754, 9.289, 21.022], [0.006, 6.468, 24.161], [3.67, 9.024, 16.003], [6.23, 5.034, 17.114], [2.52, 5.718, 17.504], [3.999, 10.48, 15.034], [5.523, 7.337, 11.769], [1.928, 1.54, 14.446], [3.611, 6.855, 18.064], [4.138, 2.657, 14.808], [5.558, 3.99, 14.63], [6.559, 0.827, 18.357], [3.604, 9.279, 19.109], [4.925, 4.111, 17.781], [5.486, 5.768, 15.888], [4.378, 6.078, 12.111], [2.301, 3.32, 15.338], [4.552, 5.374, 13.587], [1.715, 2.742, 18.793], [1.126, 6.603, 17.67], [5.016, 8.702, 16.926], [2.722, 5.165, 15.868], [1.945, 4.295, 13.54], [6.951, 3.059, 13.446], [1.165, 10.286, 12.776], [2.297, 9.091, 16.958], [7.686, 0.545, 17.041]]}, "run_times": ["melt and quench of 2 cells with the learned potential PET-MAD, 64 runs (169 atoms): 4,422 to 5,879 s each on 4 vCPUs (AMD EPYC).", "r²SCAN relaxation, 128 runs (169 atoms): 109 to 1,428 s each on 16 vCPUs (AMD EPYC, Intel Xeon).", "HSE06 single point, 4 runs (169 atoms): 686 to 1,022 s each on 16 vCPUs (AMD EPYC)."]}